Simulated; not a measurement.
{"formula": "Cs3CrF7", "space_group": "Pbam", "property": "magnetic ground state among collinear orders", "method": {"name": "r²SCAN+U (U = 1 eV on Cr)", "program": "dft", "known_error": "On oxides and halides with a U in our tests, it told rightly whether a magnet has a net moment or is an antiferromagnet in 158 of 184, missed measured ordered moments by 0.3 μB on average, and gave an order to 10 of 11 that really have none. Its competing phases and elements may have used one too. Put on one zero, their energies agreed within 0.13 meV per atom in nine of ten, but about one magnetic run in fifty ended in another state."}, "notes": ["The moments are spins alone, and a site's is that within a sphere whose radius is about 0.4 of its atom's shortest bond.", "In our tests on five chlorides and bromides, the gap in r²SCAN with a U was up to 1.5 eV too narrow. We have tested no fluoride, whose gap may be several eV too narrow.", "With a U, an order of the d orbitals can distort a crystal far more than it really does."], "caution": "Some of these results are doubtful; see the notes after them.", "structure": {"cell": {"a": 8.31, "b": 8.39, "c": 6.26}, "sites": [["Cs", "2a", 0, 0, 0], ["Cs", "4h", 0.1902, 0.3091, 0.5], ["Cr", "2c", 0, 0.5, 0], ["F", "2b", 0, 0, 0.5], ["F", "4g", 0.1528, 0.3431, 0], ["F", "8i", 0.1112, 0.6066, 0.208]], "relaxed_in": "r²SCAN+U (U = 1 eV on Cr)", "starting_structure": "a measured one from the Crystallography Open Database"}, "values": {"magnetic_order": "ferromagnetic", "kind_of_order_is_decided_in_this_method": false, "net_moment_μB_per_formula_unit": 2.0, "magnetisation_T": 0.11, "site_moments_μB": {"Cr": 1.63}, "list_of_orders": [{"order": "parallel spins", "energy_meV_per_magnetic_atom": 0}, {"order": "spins opposed in none of the Cr–Cr pairs at 5.90 Å and all at 6.26 Å", "energy_meV_per_magnetic_atom": 0.0}, {"order": "spins opposed in half of the Cr–Cr pairs at 5.90 Å and all at 6.26 Å", "energy_meV_per_magnetic_atom": 0.1}, {"order": "spins opposed in half of the Cr–Cr pairs at 5.90 Å and none at 6.26 Å", "energy_meV_per_magnetic_atom": 0.1}, {"order": "spins opposed in all of the Cr–Cr pairs at 5.90 Å and all at 6.26 Å", "energy_meV_per_magnetic_atom": 0.1}]}, "ground_state": {"method": "r²SCAN+U", "program": "dft", "energy_above_hull_meV_per_atom": 0}, "notes_on_the_results": {"notes": ["By their coarse meshes of k-points, the list's energies can be several meV off.", "The lowest orders that were compared lie within 1 meV per magnetic atom of each other, so in this method the crystal would order only below about 10 K, if at all, unless other pairs of spins couple more strongly.", "The crystal's structure is within 0.1 Å of space group P4/mbm.", "The crystal's relaxation began in space group P4/mbm with 22 atoms in the primitive cell, and didn't keep that symmetry.", "The magnetic order is undecided, since the lowest states are too close to rank with confidence. One of them has opposed spins and no net moment, and the values are for another.", "This is the lowest state found from seven collinear starts. The list's distances and energies, per Cr, are from rougher runs with fewer k-points, on the structure relaxed from parallel spins. The list leaves out further states, from +0.2 up.", "The electrons with a U may settle in several states, and this is the lowest that a search found in this cell. The orbitals with a U have less symmetry than the starting structure, and the atoms were free to follow."]}}